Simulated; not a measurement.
{"property": "hyperfine couplings of a paramagnetic defect, as ESR and ENDOR would see them", "host": "rutile TiO₂", "formula": "TiO2", "defect": "Pd on a site of Ti", "symbol": "Pd_Ti", "charge": -1, "spin_S": "1/2", "method": "Every coupling is calculated by DFT, and not measured, in the plane-wave PAW program VASP 6.6.1 (a patched build), with the tensors as in Szász, Hornos, Marsman and Gali (Phys. Rev. B 88, 075202). Each is under its method's name: the screened hybrid HSE06; DD-PBE0, an unscreened hybrid with a share of 1/ε∞ = 0.143 of exact exchange (with ε∞ from r²SCAN in our DFT code); the meta-GGA r²SCAN; or the GGA PBEsol. With less exact exchange a trapped carrier tends to spread further. The cell has 144 sites, on r²SCAN's lattice from our DFT code, with the Γ point alone, a cutoff of 400 eV and the PAW files O, Pd_sv_GW and Ti_sv. The starting structure and the spin came from an earlier search over sites, shapes and spins, in r²SCAN and HSE06 in our DFT code. HSE06 relaxed it at that spin, aiming at forces under 0.05 eV/Å. Each method was then made self-consistent at that one structure and spin, from HSE06's orbitals. The contact term includes VASP's perturbative term for the core's polarisation at O, Pd and Ti, which VASP finds with a GGA's potential in every method. No quadrupole coupling is given for Pd, as the field gradient there depends too much on the PAW file or on spin–orbit coupling. The calculation is scalar-relativistic, with no spin–orbit coupling, and so has no g shift and no orbital term. It has no vibrations either. Nuclear spins, moments and abundances are from EasySpin's table, after Stone (IAEA INDC(NDS)-0658 and 0650).", "lab_check": "For transition-metal guests' own nuclei, the method missed its check against 28 measured couplings: HSE06's median error in a coupling's size was 39%, with 8 within 30%. DD-PBE0's was 39%, r²SCAN's 51% and PBEsol's 48%. Even the 16 d³ and d⁵ ions of V to Fe, which have little orbital moment, were all too small in size in HSE06, by 30 to 57%. The 5 d⁷ and d⁸ ions of Co, Ni and Cu, whose orbital term is left out, were all too large, by 15 to 216%. For nuclei other than transition-metal guests' own, the method passed its check against 73 measured couplings of 45 centres: HSE06's median error in a coupling's size was 7%, with 65 within 30%. DD-PBE0's was 7%, r²SCAN's 10% and PBEsol's 19%. HSE06's median error in 16 measured quadrupole couplings' sizes was 8%, and 58 of 71 centres had the point group of their source's model. Signs weren't checked, and many of the measured values were read from abstracts or from others' tables. Another 8 measured centres have no finished calculation.", "known_error": "In tests in HSE06 on a few centres, the largest coupling of the atom with the most spin changed by up to 7% in a cell twice as large (5 centres, in SiC, AlN, Si₃N₄ and HfO₂), by up to 3% with a higher cutoff and finer grids (9 centres), and by under 1% when relaxed further (10). In the first two of those tests, weaker couplings changed by up to 11% and 6%. All of those were at the Γ point. For five more centres in smaller cells of InGaZnO₄, In₂O₃ and ZnO, three of them at a mean-value point, the higher cutoff and finer grids changed none by over 4%. In narrower gaps the spin reaches further, and the errors are larger: for Se⁺ in Si, in PBEsol, 512 sites on a mesh changed the nearest Si's coupling by about 20%, and a weaker one by over a factor of two. Each PAW file was tested on a few small radicals or free ions, against all-electron X2C in PySCF in the same functional, with the coupling's operator by our own code. Each isotope below has VASP's error in a for the worst test with s-like spin, and for the worst with pure p or d spin, whose a comes from polarisation alone, where there was such a test. Those errors are percentages of the all-electron HSE06 value, and a positive one lies on the side away from zero. With p or d spin, much of r²SCAN's and PBEsol's difference from HSE06 in a is this error in the core's treatment, so b and the atoms' spins compare the functionals more fairly. The field gradients weren't tested in that way. Quadrupole couplings of B, Zn, Ga, Ge and In may be somewhat off. Searching 47 defects again, with three times the random moves, found a state that was over 0.1 eV lower at 5 of their 154 stable charges (3%), all in oxides.", "definitions": "Couplings are for H = S·A·I, with the state's whole spin S, and include the sign of the isotope's magnetic moment. The isotropic part a is the contact term. The axial part b is half of the dipolar principal value of largest size, so an axial tensor has a + 2b along its axis and a − b across it. At g = 2, 28.0 MHz splits a line by 1 mT. Vzz is the electric field gradient's principal value of largest size, and η is |Vxx − Vyy|/|Vzz|. In the methods other than HSE06, b and Vzz are from the principal values whose axes lie nearest to HSE06's. An atom's spin is the net spin, in electrons, of all the space that is nearer to it than to any other atom, so a vacancy's is shared among its neighbours. The parts by angular momentum are those within its PAW sphere, which misses much of a diffuse orbital and can take in some of a neighbour's. Places are in Å from the defect's middle. They and the axes are in the Cartesian frame of the primitive cell below. A small v is a vacancy.", "notes": ["Spin lies in the d shell of Pd. Except in high-spin d⁵ and octahedral d³, the missing orbital term can change its couplings by up to a factor of three, or even their sign."], "structure_in_HSE06": {"in_words": "One Pd lies on a 6-fold site of Ti, with 6 O at 2.02 to 2.11 Å.", "atoms_as_element_x_y_z_spin": ["Pd 0.00 0.00 0.00 0.63", "O -0.92 0.92 1.55 0.01", "O 0.92 -0.92 1.55 0.01", "O -0.92 0.92 -1.55 0.01", "O 0.92 -0.92 -1.55 0.01", "O -1.49 -1.49 0.00 0.08", "O 1.49 1.49 0.00 0.08"]}, "spin_on_all_atoms_by_element": {"HSE06": {"O": 0.2, "Pd": 0.64, "Ti": 0.17}, "DD-PBE0": {"O": 0.21, "Pd": 0.58, "Ti": 0.21}, "r²SCAN": {"O": 0.19, "Pd": 0.58, "Ti": 0.23}, "PBEsol": {"O": 0.23, "Pd": 0.49, "Ti": 0.28}}, "isotopes": {"¹⁰⁵Pd": {"I": "5/2", "γ/2π_MHz/T": -1.959, "Q_barn": 0.66, "natural_abundance_percent": 22.33, "tests_on_radicals": {"with pure d spin": {"all_electron_a_in_HSE06_MHz": 134, "VASP's_error_percent": {"HSE06": 2, "r²SCAN": 11, "PBEsol": 0}}}}, "¹⁷O": {"I": "5/2", "γ/2π_MHz/T": -5.774, "Q_barn": -0.0256, "natural_abundance_percent": 0.038, "tests_on_radicals": {"with s-like spin": {"all_electron_a_in_HSE06_MHz": -275, "VASP's_error_percent": {"HSE06": 3, "r²SCAN": 15, "PBEsol": 6}}, "with pure p spin": {"all_electron_a_in_HSE06_MHz": -58.8, "VASP's_error_percent": {"HSE06": 5, "r²SCAN": 69, "PBEsol": 19}}, "VASP's_error_in_b_in_HSE06_percent": 2}}, "⁴⁷Ti": {"I": "5/2", "γ/2π_MHz/T": -2.404, "Q_barn": 0.302, "natural_abundance_percent": 7.44, "tests_on_radicals": {"with pure d spin": {"all_electron_a_in_HSE06_MHz": 54.8, "VASP's_error_percent": {"HSE06": 21, "r²SCAN": -7}}, "with s-like spin": {"all_electron_a_in_HSE06_MHz": -40.1, "VASP's_error_percent": {"HSE06": -18, "r²SCAN": 28, "PBEsol": -20}}, "VASP's_error_in_b_in_HSE06_percent": 6}}}, "about_the_shells": "No symmetry was imposed on the runs. The approximate point group has those of the crystal's operations that keep the nearby atoms within 0.07 Å (0.2 Å in a flexible network, if its bonds match), and the main spins and their couplings within 15%, in HSE06 or on a mesh if one was run. Spins and tensors are averaged over it, since the supercell and its k-point often have less symmetry than the defect. Where they split like nuclei by more than that, the group found is too low. A shell is the nuclei of one element that lie about as far from the defect's middle and whose principal values match within about 5% of the largest, by symmetry or by chance. Its values are their mean, and its place, neighbours and axis are those of one of them. Only the defect's own atoms, those with the most spin and the most strongly coupled are given, and none that lies nearly as close to the defect's image in the next cell. The values are for one frozen structure, whose spin can be gathered on fewer atoms than ESR finds. A real centre that hops or tunnels between like distortions shows their average, and one on another of the host's sites may differ.", "approximate_point_group": "D2h", "shells": [{"nucleus": "¹⁰⁵Pd", "count": 1, "role": "the defect's own and the one with the most spin in HSE06", "place_Å": "0.00 0.00 0.00", "neighbours": "6 O at 2.02 to 2.11 Å", "spin_on_each_atom": {"HSE06": 0.635, "DD-PBE0": 0.585, "r²SCAN": 0.58, "PBEsol": 0.487}, "spin_in_its_sphere_in_HSE06": {"s": 0.001, "p": -0.002, "d": 0.636}, "isotropic_a_MHz": {"HSE06": 70.9, "DD-PBE0": 56.8, "r²SCAN": 80.7, "PBEsol": 28.9}, "core's_part_of_a_in_HSE06_MHz": 24.2, "axial_b_MHz": {"HSE06": -37.6, "DD-PBE0": -34.9, "r²SCAN": -31.9, "PBEsol": -29.6}, "principal_values_in_HSE06_MHz": [122, 94.8, -4.37], "axis_of_b_in_HSE06": "0.71 0.71 0.00"}, {"nucleus": "¹⁷O", "count": 2, "place_Å": "-1.49 -1.49 0.00", "from_the_nearest_atom_with_the_most_spin_Å": 2.11, "neighbours": "2 Ti at 1.86 to 1.87 Å and 1 Pd at 2.11 Å", "spin_on_each_atom": {"HSE06": 0.075, "DD-PBE0": 0.075, "r²SCAN": 0.074, "PBEsol": 0.076}, "spin_in_its_sphere_in_HSE06": {"s": 0.011, "p": 0.052}, "isotropic_a_MHz": {"HSE06": -94.7, "DD-PBE0": -87.4, "r²SCAN": -86.3, "PBEsol": -74.3}, "core's_part_of_a_in_HSE06_MHz": 7.25, "axial_b_MHz": {"HSE06": -10.0, "DD-PBE0": -9.83, "r²SCAN": -9.72, "PBEsol": -9.65}, "principal_values_in_HSE06_MHz": [-115, -84.9, -84.6], "axis_of_b_in_HSE06": "0.71 0.71 0.00", "quadrupole_coupling_eQVzz/h_MHz": {"HSE06": -3.21, "DD-PBE0": -3.42, "r²SCAN": -3.39, "PBEsol": -3.76}, "η_in_HSE06": 0.37}, {"nucleus": "¹⁷O", "count": 4, "place_Å": "-0.92 0.92 1.55", "from_the_nearest_atom_with_the_most_spin_Å": 2.02, "neighbours": "2 Ti at 1.88 to 1.97 Å and 1 Pd at 2.02 Å", "spin_on_each_atom": {"HSE06": 0.009, "DD-PBE0": 0.011, "r²SCAN": 0.008, "PBEsol": 0.014}, "spin_in_its_sphere_in_HSE06": {"s": 0.002, "p": 0.005}, "isotropic_a_MHz": {"HSE06": -15.8, "DD-PBE0": -15.1, "r²SCAN": -15.6, "PBEsol": -13.4}, "core's_part_of_a_in_HSE06_MHz": 0.8, "axial_b_MHz": {"HSE06": -1.97, "DD-PBE0": -2.09, "r²SCAN": -1.66, "PBEsol": -2.31}, "principal_values_in_HSE06_MHz": [-19.8, -14.0, -13.7], "axis_of_b_in_HSE06": "-0.47 0.47 0.75", "quadrupole_coupling_eQVzz/h_MHz": {"HSE06": -5.69, "DD-PBE0": -5.72, "r²SCAN": -5.67, "PBEsol": -5.74}, "η_in_HSE06": 0.5}, {"nucleus": "¹⁷O", "count": 2, "place_Å": "-3.22 -3.22 0.00", "from_the_nearest_atom_with_the_most_spin_Å": 4.56, "neighbours": "3 Ti at 1.94 to 1.96 Å", "spin_on_each_atom": {"HSE06": 0.005, "DD-PBE0": 0.006, "r²SCAN": 0.006, "PBEsol": 0.009}, "spin_in_its_sphere_in_HSE06": {"p": 0.001}, "isotropic_a_MHz": {"HSE06": -2.33, "DD-PBE0": -2.53, "r²SCAN": -2.97, "PBEsol": -2.82}, "core's_part_of_a_in_HSE06_MHz": 0.08, "axial_b_MHz": {"HSE06": -0.9, "DD-PBE0": -1.02, "r²SCAN": -1.08, "PBEsol": -1.26}, "principal_values_in_HSE06_MHz": [-4.14, -1.61, -1.25], "axis_of_b_in_HSE06": "0.71 0.71 0.00", "quadrupole_coupling_eQVzz/h_MHz": {"HSE06": 1.5, "DD-PBE0": 1.25, "r²SCAN": 1.15, "PBEsol": 0.83}, "η_in_HSE06": 0.49}, {"nucleus": "⁴⁷Ti", "count": 4, "place_Å": "-2.32 -2.30 1.47", "from_the_nearest_atom_with_the_most_spin_Å": 3.58, "neighbours": "6 O at 1.87 to 2.00 Å", "spin_on_each_atom": {"HSE06": 0.026, "DD-PBE0": 0.033, "r²SCAN": 0.036, "PBEsol": 0.045}, "spin_in_its_sphere_in_HSE06": {"p": 0.001, "d": 0.026}, "isotropic_a_MHz": {"HSE06": 1.58, "DD-PBE0": 1.95, "r²SCAN": 1.07, "PBEsol": 2.43}, "core's_part_of_a_in_HSE06_MHz": 1.59, "axial_b_MHz": {"HSE06": 0.58, "DD-PBE0": 0.71, "r²SCAN": 0.77, "PBEsol": 0.94}, "principal_values_in_HSE06_MHz": [2.74, 1.37, 0.61], "axis_of_b_in_HSE06": "0.71 -0.71 0.00", "quadrupole_coupling_eQVzz/h_MHz": {"HSE06": -28.5, "DD-PBE0": -27.6, "r²SCAN": -27.5, "PBEsol": -25.7}, "η_in_HSE06": 0.31}, {"nucleus": "⁴⁷Ti", "count": 2, "place_Å": "-0.01 -0.01 2.91", "from_the_nearest_atom_with_the_most_spin_Å": 2.91, "neighbours": "6 O at 1.88 to 2.01 Å", "spin_on_each_atom": {"HSE06": 0.017, "DD-PBE0": 0.02, "r²SCAN": 0.021, "PBEsol": 0.024}, "spin_in_its_sphere_in_HSE06": {"d": 0.018}, "isotropic_a_MHz": {"HSE06": 1.09, "DD-PBE0": 1.22, "r²SCAN": 0.55, "PBEsol": 1.29}, "core's_part_of_a_in_HSE06_MHz": 1.04, "axial_b_MHz": {"HSE06": 0.32, "DD-PBE0": 0.37, "r²SCAN": 0.37, "PBEsol": 0.42}, "principal_values_in_HSE06_MHz": [1.74, 0.81, 0.74], "axis_of_b_in_HSE06": "0.71 0.71 0.00", "quadrupole_coupling_eQVzz/h_MHz": {"HSE06": 21.6, "DD-PBE0": 20.9, "r²SCAN": 20.7, "PBEsol": 19.8}, "η_in_HSE06": 0.66}], "agreement_between_methods": {"about": "Each is against HSE06. The overlap is 1 − Σ|s − s′|/Σ(|s| + |s′|) over all atoms, and is 1 where their spins are the same. The counts and the mean are over the shells above that have a principal value of 5 MHz or more in HSE06, and the mean is of the changes' sizes, in the principal value whose axis lies nearest to that of HSE06's largest.", "DD-PBE0": {"overlap_of_the_atoms'_spins": 0.95, "shells_with_the_same_sign_of_a": "3 of 3", "same_strongest_shell": false, "mean_change_in_the_largest_principal_value_percent": 8}, "r²SCAN": {"overlap_of_the_atoms'_spins": 0.93, "shells_with_the_same_sign_of_a": "3 of 3", "same_strongest_shell": true, "mean_change_in_the_largest_principal_value_percent": 5}, "PBEsol": {"overlap_of_the_atoms'_spins": 0.85, "shells_with_the_same_sign_of_a": "3 of 3", "same_strongest_shell": false, "mean_change_in_the_largest_principal_value_percent": 23}}, "host_crystal": {"space_group": "P4_2/mnm", "primitive_cell_Å": ["0.0000 0.0000 2.9532", "4.5962 0.0000 0.0000", "0.0000 4.5962 0.0000"], "supercell_matrix": [[3, 0, 2], [-3, 2, 0], [-3, 0, 2]], "nearest_image_Å": 12.8}, "run_times": ["a rough start in PBEsol or PBEsol+U, an HSE06 relaxation, and the couplings in HSE06 and then in the three other methods, in VASP (144 atoms): 7,682 s on 16 vCPUs (AMD EPYC)."]}